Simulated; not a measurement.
{"formula": "Li4GaAl3O8", "space_group": "R-3m", "property": "relaxed structure and formation energy", "method": {"name": "r²SCAN", "program": "dft", "known_error": "On oxides and halides in our tests, it missed measured formation enthalpies by 0.07 eV per atom and volumes by 1% on average. Its competing phases and elements may have used any of our builds. Put on one zero, their energies agreed within 0.13 meV per atom in nine of ten, but about one magnetic run in fifty ended in another state."}, "notes": ["A learned potential took the relaxation's first steps, and DFT finished it. No distortion of lower symmetry was looked for, except any that an order of spins or orbitals brings, so the crystal may be unstable against one.", "The hull is built from a list of measured and predicted phases of these elements, in the same method. Most of those were relaxed by a learned potential and then loosely by DFT, which in a few left the potential's cell as it was.", "A label such as Li1 counts that element's sites, in the structure's order.", "The formation energy is relative to bcc Li, α-Ga, fcc Al and O₂ molecules.", "Our list of phases has no other structure of this formula, so none was compared.", "The gap in r²SCAN is typically 20 to 30% too narrow, by our tests."], "caution": "Some of these results are doubtful; see the notes after them.", "structure": {"cell": {"a": 5.653, "c": 14.229}, "sites": [["Li", "3a", 0, 0, 0], ["Li", "9e", 0.5, 0, 0], ["Ga", "3b", 0, 0, 0.5], ["Al", "9d", 0.5, 0, 0.5], ["O", "6c", 0, 0, 0.2385], ["O", "18h", 0.1623, 0.8377, 0.0939]], "relaxed_in": "r²SCAN", "before_relaxation": {"source": "a calculated one from the Alexandria database", "space_group": "R-3m", "cell": {"a": 5.72, "c": 14.455}, "sites": [["Li", "3a", 0, 0, 0], ["Li", "9e", 0.5, 0, 0], ["Ga", "3b", 0, 0, 0.5], ["Al", "9d", 0.5, 0, 0.5], ["O", "6c", 0, 0, 0.2383], ["O", "18h", 0.1619, 0.8381, 0.0942]]}}, "values": {"formation_energy_eV_per_atom": -2.762, "energy_above_hull_meV_per_atom": 18, "cohesive_energy_eV_per_atom": 5.43, "band_gap_eV": 6.43, "density_g_per_cm3": 3.88, "volume_Å3_per_atom": 8.21, "magnetic_order": "none", "dimensions_of_bonding": 3, "is_polar": false, "nearest_neighbours_Å": {"Al–O": 1.91, "Ga–O": 1.97, "Li–O": 2.08}, "neighbours": {"Li1": "6 O at 2.08 Å [LiO₆ octahedron, angles 83 to 97°]", "Li2": "6 O (2 at 2.12 and 4 at 2.13 Å) [LiO₆ octahedron, angles 84 to 96°]", "Ga": "6 O at 1.97 Å [GaO₆ octahedron, angles 85 to 95°]", "Al": "6 O (4 at 1.91 and 2 at 1.93 Å) [AlO₆ octahedron, angles 85 to 95°]", "O1": "3 Al at 1.93 Å and 3 Li at 2.12 Å", "O2": "2 Al at 1.91 Å, 1 Ga at 1.97 Å and 3 Li (1 at 2.08 and 2 at 2.13 Å)"}, "shortest_distances_of_other_pairs_Å": {"Li–Li": 2.83, "Ga–Al": 2.83, "Al–Al": 2.83, "Li–Ga": 2.88, "Li–Al": 2.88}, "lowest_mixture_of_other_formulas": [{"formula": "LiAlO2", "space_group": "R-3m", "share_of_atoms": 0.75, "formation_energy_eV_per_atom": -2.968, "structure_is_from": "the Materials Project"}, {"formula": "LiGaO2", "space_group": "Pna2_1", "share_of_atoms": 0.25, "formation_energy_eV_per_atom": -2.217, "structure_is_from": "the Materials Project"}], "energy_above_that_mixture_meV_per_atom": 18}, "notes_on_the_results": {"notes": ["Through its 6 O, Li1 shares edges with 6 Li and 6 Al, and corners with 6 Ga. Through its 6 O, Li2 shares edges with 6 Li, 2 Ga and 4 Al, and corners with 6 Al. Through its 6 O, Ga shares edges with 6 Li and 6 Al, and corners with 6 Li. Through its 6 O, Al shares edges with 6 Li, 2 Ga and 4 Al, and corners with 6 Li.", "No moments survive from a start with parallel spins.", "Whether the band gap is direct is left open, since the calculated cell is nearly 4 copies of a smaller one, whose bands it folds together."]}, "run_times": {"relaxation_and_ground_state": ["The learned potential PET-MAD, first guess at the structure, which DFT may not use (16 atoms): 17 s on 4 vCPUs (Intel Xeon).", "r²SCAN single point, 2 runs (16 atoms): 10 s (7×7×7 k-mesh) and 17 s (4×4×4 k-mesh, spin-polarised) on 4 vCPUs (Intel Xeon).", "r²SCAN relaxation (16 atoms, 4×4×4 k-mesh, 6 steps): 15 s on 4 vCPUs (Intel Xeon).", "r²SCAN single point with band energies, 2 runs (16 atoms, 4×4×4 k-mesh): 7 s (bands at 24 k-points) and 13 s (bands at 61 k-points) on 4 vCPUs (Intel Xeon).", "Together these used 5.3 vCPU-minutes."]}}